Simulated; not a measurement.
{"formula": "TlNiPdF5", "space_group": "Imma", "property": "refractive index and optical absorption", "method": {"name": "r²SCAN+U by independent particles, moved to HSE06's gap, without excitons, local fields, phonons or spin–orbit coupling", "program": "dft", "known_error": "We have no test on magnets, and in our tests on 54 other crystals with direct gaps over 1.2 eV, it missed the refractive index measured below the gap by 3% on average."}, "notes": ["The onsets share the error of HSE06's gap. In our tests on 44 magnetic insulators of 3d metals, HSE06 missed the measured gap, mostly an edge of absorption, by 0.7 eV on average, and was usually too wide.", "The remaining notes are on the crystal's structure and ground state.", "In our tests on five chlorides and bromides, the gap in r²SCAN with a U was up to 1.5 eV too narrow. We have tested no fluoride, whose gap may be several eV too narrow.", "r²SCAN+U can choose the wrong magnetic order, or give one to a crystal that really has none."], "caution": "Some of these results are doubtful; see the notes after them.", "values": {"refractive_index_at_long_wavelengths": 1.77, "electronic_permittivity": 3.13, "refractive_index_at_589_nm": 1.81, "refractive_index_at_589_nm_by_polarisation": {"along a": 1.77, "along b": 1.83, "along c": 1.82}, "birefringence_at_long_wavelengths": 0.048, "birefringence_at_589_nm": 0.056, "abbe_number": null, "onset_of_direct_absorption_at_1_per_μm_eV": 2.72, "onset_above_band_gap_eV": 0.29, "onset_of_direct_absorption_at_10_per_μm_eV": 5.19, "direct_absorption_at_589_nm_per_μm": 0, "efficiency_of_an_ideal_solar_cell_0.5_μm_thick_by_direct_absorption_percent": 5.4}, "structure": {"cell": {"a": 6.089, "b": 7.457, "c": 10.583}, "sites": [["Tl", "4e", 0, 0.25, 0.6079], ["Ni", "4a", 0, 0, 0], ["Pd", "4c", 0.25, 0.25, 0.25], ["F", "4e", 0, 0.25, 0.9316], ["F", "16j", 0.2457, 0.0622, 0.1186]], "relaxed_in": "r²SCAN+U (U = 2.4 eV on Ni)", "starting_structure": "a calculated one, made by putting other elements into a structure from the Materials Project or the Crystallography Open Database and relaxing it with the learned potential PET-OMat"}, "ground_state": {"method": "r²SCAN+U", "program": "dft", "energy_above_hull_meV_per_atom": 13, "magnetic_order": "antiferromagnetic"}, "notes_on_the_results": {"notes": ["Every transition is moved up by 1.74 eV, which makes the least direct gap 2.43 eV, as in HSE06. That is also its band gap.", "The transition across r²SCAN+U's least direct gap, at Γ, is forbidden or nearly so: its Kane energy 2|p|²/m is under 0.01 eV. No transition at that point up to 3.0 eV higher has a mean Kane energy of 1 eV.", "Some polarisation reaches 1 per μm at 2.69 eV, and at 2.94 eV all of them do, a spread of 0.25 eV. By axis, it is first reached at 2.94 eV along a, 2.73 eV along b and 2.69 eV along c. In between, the strongest absorption falls back to 1.9 per μm, at 2.93 eV.", "Up to 9 eV, the mean ε₂, smoothed by 0.1 eV, has 5 peaks, of which the lowest in energy and the most prominent are 0.17 at 2.9 eV, 1.6 at 5.4 eV, 3.9 at 7.8 eV and 4.4 at 8.3 eV.", "The mean index rises by 0.0421 from 656 to 486 nm, for an Abbe number of 19.2, which doesn't count, since the crystal absorbs at or near those wavelengths.", "Sunlight (AM1.5G) offers 7.1 mA/cm² above the band gap of 2.43 eV, of which a film 500 nm thick on a mirror, with no reflection at its front, absorbs 2.8. With only the radiative loss of a perfect absorber with that gap, a film's efficiency would be 5.4%. That is as uncertain as the absorption near the edge.", "The shift exceeds the gap that it corrects, so the strength of the absorption near the edge is uncertain. Where that absorption is strong, the index is uncertain too, even at long wavelengths. In a magnet one shift for all transitions is crude, and those within an ion's own shell, which colour many such crystals, are missing. If p, d or f levels of Tl form a band edge, spin–orbit coupling mixes them, which can brighten a weak or forbidden transition, though not one that parity forbids, and can shrink the spread between polarisations."]}, "run_times": {"this_property": ["HSE06 single point with band energies (16 atoms, 36 k-points, bands at 2 k-points, spin-polarised): 81 s on 16 vCPUs (Intel Xeon).", "r²SCAN+U single point with independent-particle optics (16 atoms, 160 k-points, 80-point k-mesh for the optics, 155 bands, k·p interpolation between the k-points, spin-polarised): 77 s on 16 vCPUs (Intel Xeon).", "r²SCAN+U single point with independent-particle optics (16 atoms, 160 k-points, 1 k-point for the optics, 42 empty bands, spin-polarised): 93 s on 16 vCPUs (Intel Xeon).", "Together these used 67 vCPU-minutes."]}}